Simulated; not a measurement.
{"material": "amorphous B₀.₈Si₀.₂O₀.₆₄N₀.₆₄ on GaAs", "family": "amorphous insulators on silicon, germanium and other cubic channels", "design": {"channel": "GaAs", "host": "B", "guest": "Si", "share": 0.2, "nitrogen": 0.5}, "what": "one periodic stack of amorphous B₀.₈Si₀.₂O₀.₆₄N₀.₆₄ and GaAs(001), with two interfaces", "formula": "Ga48As40B64N56O56Si16", "method": "A stack is periodic, with two abrupt interfaces on GaAs(001), and has no native oxide, interlayer, hydrogen or fixed charge. Both of the channel's faces end in Ga. The insulator has just enough extra anions to take the electrons of the faces' cut bonds. The insulator was melted and quenched between the faces by the learned potential PET-MAD, with every mass set to 25 u, under restraints that keep the channel whole, its back bonds free of anions, the anions apart and the film unpolarised. Then r²SCAN relaxed it for up to about eight steps at one k-point, with the channel's inner planes held, and lined up the two sides by the potentials at their atoms. The insulator's edges are medians over 6 cells of the glass alone, which PET-MAD quenched and r²SCAN relaxed. They are from PBE0 with 1/ε∞ of exact exchange, in one snapshot of PET-MAD's zero-point and 300 K vibrations. The channel's edges are HSE06's at r²SCAN's lattice, with the valence edge raised as spin–orbit coupling raises r²SCAN's. The code is our DFT code, but for the channel's lattice and spin–orbit shift and the glass's ε∞, which are VASP's.", "check_against_measurements": {"summary": "This method failed its check, against internal photoemission from one group on 12 channels and photoemission from seven groups on silicon. Between channels, a change in the insulator's conduction edge over the channel's valence edge was 0.68 eV off (root mean square), where 0.5 was allowed and predicting no change gives 0.70. A change of insulator was 0.69 eV off for electrons, against 0.64, and 0.87 for holes, against 0.92. Without silica, both were about twice as far off as predicting no change. Against internal photoemission, the conduction edges of insulators other than silica lay 0.5 eV too low on silicon, on average, and 0.5 eV too high on germanium. Barriers for holes were 0.7 eV too high on average, and Al₂O₃'s and HfO₂'s on silicon 0.9 to 2.3 eV too high. Nine of the alloy channels weren't compared, SiGe among them. The channel's gap, which the barrier for electrons subtracts, is unchecked, as are the density, the permittivity and the bonds.", "properties": {}}, "caveats": ["The potential feels no long-range field, and it sets where the ions near the interface end up, and so the interface's dipole. Melting eight pairs again in r²SCAN moved their mean barriers by up to 0.7 eV, and the standard errors leave that out.", "A stack has a gap if r²SCAN gives it over 0.3 eV at its one k-point. The others are averaged in, and the mean is unsound if they are the majority.", "By our own rule, a cell is partly crystallised if its cations' strongest Bragg peak is over half a perfect crystal's. Glassy ones have 0.15 to 0.4 of it, and some lie between.", "The hybrid's gaps of these glasses can miss those of real films by about 2 eV either way. Silica's is 9.9 eV against a measured 8.9 (Afanas'ev and Stesmans, 2000)."], "this_stack": {"electron_barrier_ev": null, "hole_barrier_ev": null, "r2scan_gap_at_one_k_point_ev": 0.052}, "mean_of_all_stacks": {"electron_barrier_ev": null, "hole_barrier_ev": null, "percent_with_a_gap": 20.0}, "partly_crystallised": false, "strongest_bragg_peak_of_the_cations": 0.121, "mean_atom_of_the_channel_faces": {"bonds_to_insulator_anions": 1.688, "bonds_to_insulator_cations": 0.125, "bonds_along_the_face": 0.125, "share_with_under_four_bonds": 0.25}, "largest_force_left_ev_angstrom": 0.094, "quench_ps": 13.8, "structure_from_learned_potential": {"lattice_angstrom": [[11.336, 0.0, 0.0], [0.0, 11.336, 0.0], [0.0, 0.0, 34.258]], "sites_fractional": [["Ga", 0.0147, 0.9667, 0.4097], ["Ga", 0.2923, 0.2777, 0.4161], ["Ga", 0.0142, 0.5277, 0.403], ["Ga", 0.2439, 0.7451, 0.4023], ["Ga", 0.4738, 0.9322, 0.4277], ["Ga", 0.8087, 0.3126, 0.4153], ["Ga", 0.5236, 0.5096, 0.404], ["Ga", 0.6883, 0.6635, 0.4128], ["As", 0.139, 0.3776, 0.3733], ["As", 0.3931, 0.1198, 0.3796], ["As", 0.1281, 0.8713, 0.36], ["As", 0.3767, 0.6185, 0.3677], ["As", 0.6428, 0.3666, 0.3703], ["As", 0.8847, 0.1261, 0.3807], ["As", 0.624, 0.8598, 0.3815], ["As", 0.8668, 0.6348, 0.3674], ["Ga", 0.0038, 0.2484, 0.3331], ["Ga", 0.2618, 0.0126, 0.3309], ["Ga", 0.9944, 0.7475, 0.3263], ["Ga", 0.2485, 0.4979, 0.3284], ["Ga", 0.5028, 0.2435, 0.3327], ["Ga", 0.7487, 0.0021, 0.3361], ["Ga", 0.5028, 0.7549, 0.3315], ["Ga", 0.7529, 0.5002, 0.3284], ["As", 0.125, 0.125, 0.2896], ["As", 0.375, 0.375, 0.2896], ["As", 0.125, 0.625, 0.2896], ["As", 0.375, 0.875, 0.2896], ["As", 0.625, 0.125, 0.2896], ["As", 0.875, 0.375, 0.2896], ["As", 0.625, 0.625, 0.2896], ["As", 0.875, 0.875, 0.2896], ["Ga", 0.0, 0.0, 0.2482], ["Ga", 0.25, 0.25, 0.2482], ["Ga", 0.0, 0.5, 0.2482], ["Ga", 0.25, 0.75, 0.2482], ["Ga", 0.5, 0.0, 0.2482], ["Ga", 0.75, 0.25, 0.2482], ["Ga", 0.5, 0.5, 0.2482], ["Ga", 0.75, 0.75, 0.2482], ["As", 0.125, 0.375, 0.2068], ["As", 0.375, 0.125, 0.2068], ["As", 0.125, 0.875, 0.2068], ["As", 0.375, 0.625, 0.2068], ["As", 0.625, 0.375, 0.2068], ["As", 0.875, 0.125, 0.2068], ["As", 0.625, 0.875, 0.2068], ["As", 0.875, 0.625, 0.2068], ["Ga", 0.0, 0.25, 0.1655], ["Ga", 0.25, 0.0, 0.1655], ["Ga", 0.0, 0.75, 0.1655], ["Ga", 0.25, 0.5, 0.1655], ["Ga", 0.5, 0.25, 0.1655], ["Ga", 0.75, 0.0, 0.1655], ["Ga", 0.5, 0.75, 0.1655], ["Ga", 0.75, 0.5, 0.1655], ["As", 0.125, 0.125, 0.1241], ["As", 0.375, 0.375, 0.1241], ["As", 0.125, 0.625, 0.1241], ["As", 0.375, 0.875, 0.1241], ["As", 0.625, 0.125, 0.1241], ["As", 0.875, 0.375, 0.1241], ["As", 0.625, 0.625, 0.1241], ["As", 0.875, 0.875, 0.1241], ["Ga", 0.0002, 0.0022, 0.0824], ["Ga", 0.2432, 0.2563, 0.0837], ["Ga", 0.0017, 0.498, 0.0846], ["Ga", 0.2598, 0.7389, 0.0836], ["Ga", 0.5021, 0.0, 0.0842], ["Ga", 0.7575, 0.2498, 0.0807], ["Ga", 0.5013, 0.5, 0.0806], ["Ga", 0.7505, 0.7495, 0.0846], ["As", 0.1298, 0.3903, 0.0412], ["As", 0.3639, 0.1239, 0.0448], ["As", 0.1344, 0.8712, 0.046], ["As", 0.3748, 0.6169, 0.0363], ["As", 0.6434, 0.3871, 0.0354], ["As", 0.8925, 0.1358, 0.0357], ["As", 0.6403, 0.883, 0.044], ["As", 0.8751, 0.6204, 0.0438], ["Ga", 0.0269, 0.2711, 0.9943], ["Ga", 0.2719, 0.9719, 0.0035], ["Ga", 0.032, 0.7211, 0.012], ["Ga", 0.2173, 0.5209, 0.9903], ["Ga", 0.518, 0.2296, 0.0141], ["Ga", 0.7473, 0.0229, 0.999], ["Ga", 0.5051, 0.7631, 0.0075], ["Ga", 0.7901, 0.5076, 0.99], ["B", 0.0121, 0.6694, 0.8246], ["N", 0.1694, 0.419, 0.8329], ["O", 0.9078, 0.3225, 0.5351], ["N", 0.7303, 0.0739, 0.4894], ["O", 0.095, 0.811, 0.8812], ["N", 0.0127, 0.3236, 0.655], ["Si", 0.6594, 0.5253, 0.882], ["O", 0.02, 0.1438, 0.4805], ["Si", 0.8927, 0.3224, 0.9201], ["N", 0.1093, 0.64, 0.9745], ["O", 0.2485, 0.8565, 0.6892], ["N", 0.5839, 0.8582, 0.5491], ["O", 0.1702, 0.0236, 0.968], ["N", 0.0567, 0.473, 0.7056], ["N", 0.5648, 0.7596, 0.956], ["O", 0.1999, 0.2963, 0.8924], ["O", 0.0002, 0.7022, 0.6775], ["O", 0.3789, 0.8069, 0.9033], ["B", 0.635, 0.0095, 0.4865], ["B", 0.6027, 0.6449, 0.6133], ["O", 0.1244, 0.325, 0.5269], ["B", 0.1845, 0.7285, 0.8766], ["Si", 0.1912, 0.196, 0.7238], ["B", 0.472, 0.3604, 0.7112], ["B", 0.0277, 0.0792, 0.5157], ["N", 0.1317, 0.6442, 0.8123], ["N", 0.7531, 0.266, 0.9125], ["O", 0.0627, 0.9649, 0.5104], ["N", 0.5376, 0.9452, 0.4815], ["O", 0.7378, 0.2861, 0.4644], ["O", 0.9464, 0.9712, 0.5909], ["N", 0.2016, 0.2386, 0.4612], ["N", 0.9689, 0.3781, 0.8811], ["B", 0.8031, 0.5249, 0.6133], ["N", 0.848, 0.541, 0.7245], ["O", 0.0583, 0.1772, 0.7386], ["B", 0.7052, 0.6654, 0.494], ["B", 0.641, 0.676, 0.9371], ["O", 0.7076, 0.2212, 0.7508], ["Si", 0.2722, 0.7559, 0.7238], ["B", 0.538, 0.817, 0.5862], ["B", 0.6137, 0.4053, 0.5277], ["B", 0.1981, 0.315, 0.4938], ["O", 0.6023, 0.613, 0.7235], ["B", 0.748, 0.1211, 0.7329], ["N", 0.2169, 0.4966, 0.5701], ["O", 0.5749, 0.2749, 0.8116], ["B", 0.8426, 0.4096, 0.5519], ["O", 0.9593, 0.6362, 0.9229], ["N", 0.8107, 0.5316, 0.8856], ["B", 0.3068, 0.2954, 0.6664], ["N", 0.9777, 0.5469, 0.8347], ["B", 0.291, 0.4148, 0.8511], ["B", 0.3678, 0.1652, 0.7701], ["B", 0.2041, 0.5512, 0.6058], ["N", 0.4133, 0.3455, 0.6801], ["N", 0.8591, 0.5193, 0.6506], ["O", 0.9263, 0.4029, 0.7613], ["B", 0.7065, 0.8076, 0.549], ["B", 0.3729, 0.1365, 0.6199], ["N", 0.317, 0.8714, 0.4336], ["B", 0.0015, 0.0838, 0.8216], ["B", 0.491, 0.8282, 0.7114], ["N", 0.883, 0.4676, 0.5868], ["N", 0.7528, 0.62, 0.9505], ["O", 0.5774, 0.0881, 0.9927], ["O", 0.3819, 0.8803, 0.5263], ["N", 0.503, 0.9935, 0.9204], ["N", 0.7378, 0.0588, 0.9433], ["B", 0.0068, 0.0716, 0.5887], ["N", 0.0233, 0.985, 0.8481], ["B", 0.6352, 0.3061, 0.9172], ["N", 0.0599, 0.1212, 0.6224], ["Si", 0.1012, 0.5955, 0.6792], ["N", 0.1437, 0.2354, 0.9562], ["N", 0.5339, 0.4793, 0.5018], ["O", 0.5901, 0.6916, 0.4809], ["B", 0.9938, 0.7604, 0.6418], ["O", 0.2703, 0.2274, 0.7624], ["N", 0.2793, 0.4072, 0.5025], ["N", 0.4481, 0.9465, 0.7057], ["O", 0.4918, 0.6038, 0.6182], ["Si", 0.5216, 0.0243, 0.7395], ["B", 0.8417, 0.5282, 0.4552], ["N", 0.7318, 0.4589, 0.5358], ["O", 0.7953, 0.8717, 0.561], ["B", 0.0543, 0.7518, 0.4509], ["O", 0.6074, 0.6472, 0.8993], ["Si", 0.6333, 0.322, 0.7718], ["N", 0.9017, 0.4434, 0.4369], ["O", 0.5063, 0.9575, 0.7825], ["O", 0.287, 0.6325, 0.6194], ["B", 0.9569, 0.1283, 0.7505], ["O", 0.9755, 0.8323, 0.438], ["B", 0.1949, 0.3272, 0.9321], ["B", 0.1057, 0.5252, 0.825], ["O", 0.1424, 0.0719, 0.9045], ["B", 0.4991, 0.891, 0.5195], ["B", 0.6852, 0.9262, 0.6999], ["O", 0.4088, 0.391, 0.4356], ["N", 0.4508, 0.1559, 0.589], ["O", 0.753, 0.9202, 0.6674], ["N", 0.4243, 0.7273, 0.7212], ["B", 0.2273, 0.7362, 0.8058], ["B", 0.9085, 0.8545, 0.5817], ["B", 0.0844, 0.0762, 0.8708], ["B", 0.6574, 0.7031, 0.7065], ["B", 0.0145, 0.2722, 0.5515], ["N", 0.3863, 0.1168, 0.8083], ["N", 0.2075, 0.8167, 0.5592], ["O", 0.4059, 0.5986, 0.4688], ["N", 0.619, 0.8206, 0.7102], ["B", 0.1084, 0.7905, 0.5854], ["O", 0.7492, 0.6836, 0.679], ["N", 0.6957, 0.5711, 0.5989], ["O", 0.6058, 0.5238, 0.8378], ["B", 0.7172, 0.5741, 0.5561], ["O", 0.904, 0.3901, 0.9635], ["B", 0.0266, 0.86, 0.8521], ["Si", 0.3988, 0.4532, 0.4794], ["N", 0.7234, 0.6828, 0.5349], ["N", 0.2463, 0.7871, 0.7701], ["B", 0.7355, 0.1862, 0.4802], ["N", 0.6247, 0.7731, 0.6159], ["B", 0.4378, 0.9992, 0.8122], ["O", 0.5334, 0.3763, 0.7427], ["B", 0.2467, 0.5278, 0.9079], ["B", 0.5411, 0.5664, 0.8101], ["B", 0.8185, 0.4603, 0.7564], ["Si", 0.318, 0.9792, 0.6823], ["O", 0.5981, 0.4124, 0.9037], ["N", 0.0151, 0.1387, 0.5512], ["O", 0.0428, 0.3162, 0.5906], ["O", 0.7211, 0.4336, 0.7773], ["Si", 0.9833, 0.4426, 0.6243], ["N", 0.4295, 0.9422, 0.8509], ["O", 0.3762, 0.3352, 0.84], ["Si", 0.4584, 0.222, 0.8344], ["O", 0.507, 0.1397, 0.87], ["O", 0.9233, 0.1794, 0.9309], ["Si", 0.7544, 0.7988, 0.6413], ["Si", 0.461, 0.8557, 0.9378], ["Si", 0.0932, 0.8345, 0.5254], ["N", 0.7801, 0.6258, 0.4633], ["O", 0.1016, 0.7852, 0.6248], ["B", 0.825, 0.5751, 0.6848], ["B", 0.2389, 0.9587, 0.4375], ["B", 0.3931, 0.6732, 0.6101], ["O", 0.8652, 0.1127, 0.7251], ["B", 0.0456, 0.2411, 0.6246], ["N", 0.062, 0.1761, 0.8442], ["O", 0.3228, 0.4986, 0.8777], ["B", 0.1512, 0.1119, 0.9426], ["O", 0.1043, 0.6622, 0.4259], ["B", 0.3631, 0.8364, 0.864], ["B", 0.4952, 0.6443, 0.7431], ["N", 0.8866, 0.7851, 0.6212], ["N", 0.2008, 0.3054, 0.6915], ["Si", 0.0943, 0.3139, 0.86], ["O", 0.2453, 0.0769, 0.7065], ["O", 0.1045, 0.751, 0.4869], ["O", 0.3543, 0.027, 0.639], ["N", 0.2333, 0.4451, 0.9412], ["B", 0.9584, 0.4733, 0.7293], ["B", 0.0894, 0.3623, 0.6847], ["N", 0.0037, 0.7855, 0.5609], ["N", 0.1742, 0.6312, 0.9046], ["N", 0.4149, 0.7839, 0.5893], ["O", 0.9425, 0.085, 0.7877], ["Si", 0.5899, 0.0921, 0.9447], ["N", 0.1045, 0.5364, 0.6323], ["N", 0.6653, 0.0305, 0.7232], ["O", 0.2144, 0.6402, 0.7027], ["B", 0.9183, 0.4868, 0.8648], ["B", 0.5099, 0.2297, 0.5667], ["B", 0.2146, 0.4289, 0.5395], ["B", 0.1231, 0.1413, 0.4598], ["B", 0.5161, 0.5972, 0.4863], ["B", 0.8024, 0.1555, 0.9288], ["O", 0.39, 0.8751, 0.9803], ["O", 0.9638, 0.7794, 0.8294], ["N", 0.1512, 0.0366, 0.437], ["O", 0.4567, 0.1517, 0.7428], ["O", 0.5567, 0.2332, 0.9372], ["B", 0.4766, 0.0233, 0.8799], ["N", 0.4797, 0.603, 0.7814], ["B", 0.844, 0.6002, 0.9201], ["N", 0.2749, 0.7633, 0.8461], ["B", 0.332, 0.8274, 0.5596], ["B", 0.0771, 0.6378, 0.9343], ["N", 0.5695, 0.3022, 0.5437], ["O", 0.3018, 0.229, 0.6338]]}, "structure_after_r2scan": {"lattice_angstrom": [[11.336, 0.0, 0.0], [0.0, 11.336, 0.0], [0.0, 0.0, 34.258]], "sites_fractional": [["Ga", 0.0131, 0.9565, 0.4096], ["Ga", 0.2857, 0.2706, 0.4157], ["Ga", 0.0086, 0.5174, 0.4042], ["Ga", 0.2392, 0.7347, 0.4036], ["Ga", 0.4746, 0.9042, 0.4335], ["Ga", 0.8049, 0.2984, 0.4174], ["Ga", 0.5179, 0.4992, 0.4057], ["Ga", 0.6843, 0.6503, 0.4148], ["As", 0.1358, 0.3743, 0.373], ["As", 0.3907, 0.1161, 0.3793], ["As", 0.1289, 0.8643, 0.3598], ["As", 0.3739, 0.6126, 0.3684], ["As", 0.6403, 0.3582, 0.3709], ["As", 0.8858, 0.1196, 0.3809], ["As", 0.6215, 0.8501, 0.3833], ["As", 0.8629, 0.6284, 0.3687], ["Ga", 0.0022, 0.2463, 0.3333], ["Ga", 0.2602, 0.0114, 0.3318], ["Ga", 0.9902, 0.743, 0.3273], ["Ga", 0.2458, 0.4954, 0.3284], ["Ga", 0.4983, 0.2403, 0.3328], ["Ga", 0.7466, 0.9996, 0.3371], ["Ga", 0.4996, 0.7512, 0.3323], ["Ga", 0.7486, 0.4957, 0.3293], ["As", 0.125, 0.125, 0.2896], ["As", 0.375, 0.375, 0.2896], ["As", 0.125, 0.625, 0.2896], ["As", 0.375, 0.875, 0.2896], ["As", 0.625, 0.125, 0.2896], ["As", 0.875, 0.375, 0.2896], ["As", 0.625, 0.625, 0.2896], ["As", 0.875, 0.875, 0.2896], ["Ga", 0.0, 0.0, 0.2482], ["Ga", 0.25, 0.25, 0.2482], ["Ga", 0.0, 0.5, 0.2482], ["Ga", 0.25, 0.75, 0.2482], ["Ga", 0.5, 0.0, 0.2482], ["Ga", 0.75, 0.25, 0.2482], ["Ga", 0.5, 0.5, 0.2482], ["Ga", 0.75, 0.75, 0.2482], ["As", 0.125, 0.375, 0.2068], ["As", 0.375, 0.125, 0.2068], ["As", 0.125, 0.875, 0.2068], ["As", 0.375, 0.625, 0.2068], ["As", 0.625, 0.375, 0.2068], ["As", 0.875, 0.125, 0.2068], ["As", 0.625, 0.875, 0.2068], ["As", 0.875, 0.625, 0.2068], ["Ga", 0.0, 0.25, 0.1655], ["Ga", 0.25, 0.0, 0.1655], ["Ga", 0.0, 0.75, 0.1655], ["Ga", 0.25, 0.5, 0.1655], ["Ga", 0.5, 0.25, 0.1655], ["Ga", 0.75, 0.0, 0.1655], ["Ga", 0.5, 0.75, 0.1655], ["Ga", 0.75, 0.5, 0.1655], ["As", 0.125, 0.125, 0.1241], ["As", 0.375, 0.375, 0.1241], ["As", 0.125, 0.625, 0.1241], ["As", 0.375, 0.875, 0.1241], ["As", 0.625, 0.125, 0.1241], ["As", 0.875, 0.375, 0.1241], ["As", 0.625, 0.625, 0.1241], ["As", 0.875, 0.875, 0.1241], ["Ga", 0.9973, 0.0034, 0.0833], ["Ga", 0.2389, 0.2613, 0.0832], ["Ga", 0.9968, 0.502, 0.084], ["Ga", 0.2567, 0.7412, 0.0836], ["Ga", 0.4962, 0.0063, 0.0835], ["Ga", 0.7527, 0.2542, 0.0802], ["Ga", 0.4982, 0.5021, 0.0801], ["Ga", 0.7458, 0.7541, 0.0849], ["As", 0.121, 0.3915, 0.04], ["As", 0.3567, 0.1296, 0.0434], ["As", 0.1283, 0.8731, 0.0469], ["As", 0.3668, 0.6187, 0.0361], ["As", 0.6367, 0.3913, 0.0348], ["As", 0.8868, 0.1327, 0.0367], ["As", 0.6318, 0.8849, 0.0441], ["As", 0.8657, 0.6259, 0.0445], ["Ga", 0.0272, 0.2522, 0.9954], ["Ga", 0.2568, 0.9793, 0.0035], ["Ga", 0.0213, 0.7269, 0.0125], ["Ga", 0.205, 0.5256, 0.9894], ["Ga", 0.5087, 0.2383, 0.0106], ["Ga", 0.736, 0.0256, 0.0], ["Ga", 0.491, 0.7707, 0.0077], ["Ga", 0.7751, 0.5238, 0.9897], ["B", 0.9894, 0.6781, 0.8246], ["N", 0.1436, 0.4275, 0.8335], ["O", 0.8862, 0.3022, 0.5345], ["N", 0.7168, 0.0659, 0.4955], ["O", 0.0758, 0.8158, 0.8815], ["N", 0.9919, 0.3015, 0.6531], ["Si", 0.6402, 0.5346, 0.8826], ["O", 0.0126, 0.1265, 0.4787], ["Si", 0.8721, 0.3461, 0.9227], ["N", 0.0974, 0.6452, 0.9751], ["O", 0.232, 0.8359, 0.6884], ["N", 0.5669, 0.8358, 0.5523], ["O", 0.1468, 0.0246, 0.9694], ["N", 0.0369, 0.4493, 0.7041], ["N", 0.5483, 0.7723, 0.9563], ["O", 0.1721, 0.3024, 0.8934], ["O", 0.982, 0.683, 0.6783], ["O", 0.3544, 0.8195, 0.9058], ["B", 0.6246, 0.9975, 0.4919], ["B", 0.5818, 0.6231, 0.6163], ["O", 0.103, 0.3154, 0.524], ["B", 0.1657, 0.7345, 0.8767], ["Si", 0.1722, 0.1782, 0.721], ["B", 0.4712, 0.3234, 0.7043], ["B", 0.0193, 0.0618, 0.5138], ["N", 0.1097, 0.6524, 0.8138], ["N", 0.7374, 0.2783, 0.9156], ["O", 0.0587, 0.9487, 0.5097], ["N", 0.5295, 0.9287, 0.486], ["O", 0.723, 0.2708, 0.4638], ["O", 0.9299, 0.9568, 0.5913], ["N", 0.1894, 0.2314, 0.4594], ["N", 0.9474, 0.391, 0.8823], ["B", 0.7771, 0.5001, 0.6147], ["N", 0.832, 0.5236, 0.7254], ["O", 0.037, 0.1622, 0.7336], ["B", 0.6945, 0.6465, 0.4962], ["B", 0.624, 0.6893, 0.9373], ["O", 0.6906, 0.1842, 0.7636], ["Si", 0.2549, 0.7379, 0.7236], ["B", 0.5196, 0.7944, 0.589], ["B", 0.5912, 0.3888, 0.5271], ["B", 0.1781, 0.3102, 0.491], ["O", 0.5842, 0.5932, 0.7237], ["B", 0.7272, 0.0991, 0.7377], ["N", 0.1856, 0.4908, 0.5673], ["O", 0.5403, 0.2857, 0.8097], ["B", 0.8193, 0.3862, 0.5527], ["O", 0.9419, 0.6499, 0.9253], ["N", 0.7918, 0.5432, 0.8876], ["B", 0.2897, 0.2719, 0.6629], ["N", 0.9523, 0.5559, 0.8341], ["B", 0.2664, 0.4225, 0.8494], ["B", 0.3453, 0.1549, 0.769], ["B", 0.1781, 0.5354, 0.605], ["N", 0.3997, 0.3114, 0.6762], ["N", 0.836, 0.5003, 0.6517], ["O", 0.9092, 0.3813, 0.761], ["B", 0.6889, 0.7861, 0.5515], ["B", 0.3525, 0.1154, 0.6174], ["N", 0.3136, 0.8595, 0.435], ["B", 0.983, 0.0897, 0.8225], ["B", 0.4729, 0.8089, 0.7131], ["N", 0.8567, 0.4397, 0.5886], ["N", 0.736, 0.639, 0.9517], ["O", 0.5668, 0.0898, 0.9941], ["O", 0.3669, 0.8618, 0.5285], ["N", 0.4884, 0.0041, 0.9214], ["N", 0.729, 0.0724, 0.9456], ["B", 0.9912, 0.0554, 0.5865], ["N", 0.0056, 0.9914, 0.8494], ["B", 0.6191, 0.317, 0.9197], ["N", 0.0495, 0.1052, 0.6195], ["Si", 0.0819, 0.5756, 0.6797], ["N", 0.1461, 0.2346, 0.958], ["N", 0.512, 0.4703, 0.5036], ["O", 0.5821, 0.6774, 0.4816], ["B", 0.9764, 0.743, 0.6428], ["O", 0.2451, 0.2114, 0.7607], ["N", 0.2519, 0.4091, 0.4995], ["N", 0.4283, 0.9269, 0.7069], ["O", 0.4706, 0.5837, 0.6224], ["Si", 0.4992, 0.0089, 0.7403], ["B", 0.8351, 0.5121, 0.4572], ["N", 0.7088, 0.4381, 0.5371], ["O", 0.7762, 0.8532, 0.5633], ["B", 0.0453, 0.7403, 0.4509], ["O", 0.5885, 0.6565, 0.9001], ["Si", 0.6189, 0.3033, 0.771], ["N", 0.8968, 0.4306, 0.4375], ["O", 0.4809, 0.9491, 0.7842], ["O", 0.2664, 0.6072, 0.6201], ["B", 0.9373, 0.1199, 0.7494], ["O", 0.97, 0.8231, 0.4373], ["B", 0.1818, 0.3317, 0.9323], ["B", 0.0805, 0.5333, 0.8252], ["O", 0.1285, 0.0753, 0.905], ["B", 0.4849, 0.8726, 0.5231], ["B", 0.6642, 0.9086, 0.7014], ["O", 0.3969, 0.3881, 0.4358], ["N", 0.4313, 0.134, 0.5863], ["O", 0.7319, 0.902, 0.669], ["N", 0.4057, 0.7069, 0.7221], ["B", 0.2101, 0.7381, 0.8071], ["B", 0.8896, 0.8386, 0.5829], ["B", 0.0659, 0.0827, 0.8718], ["B", 0.6389, 0.6856, 0.7078], ["B", 0.9964, 0.2556, 0.5498], ["N", 0.3661, 0.1158, 0.8083], ["N", 0.1914, 0.7957, 0.5602], ["O", 0.3924, 0.5956, 0.4689], ["N", 0.6008, 0.8023, 0.7131], ["B", 0.0912, 0.7738, 0.5864], ["O", 0.732, 0.6669, 0.6804], ["N", 0.671, 0.5478, 0.6002], ["O", 0.5905, 0.5265, 0.8385], ["B", 0.6962, 0.553, 0.5579], ["O", 0.8791, 0.4213, 0.9635], ["B", 0.0073, 0.8664, 0.8527], ["Si", 0.3785, 0.451, 0.4795], ["N", 0.7081, 0.6618, 0.5373], ["N", 0.23, 0.7788, 0.7698], ["B", 0.7196, 0.177, 0.4838], ["N", 0.6057, 0.751, 0.6188], ["B", 0.4179, 0.9999, 0.8136], ["O", 0.5492, 0.3414, 0.7315], ["B", 0.2291, 0.5331, 0.9073], ["B", 0.5221, 0.5477, 0.8088], ["B", 0.8023, 0.4427, 0.7568], ["Si", 0.3012, 0.9594, 0.6817], ["O", 0.5812, 0.4237, 0.9071], ["N", 0.001, 0.1216, 0.5491], ["O", 0.029, 0.2979, 0.5881], ["O", 0.7054, 0.4149, 0.7779], ["Si", 0.9574, 0.4273, 0.6258], ["N", 0.4106, 0.9499, 0.8531], ["O", 0.3445, 0.3363, 0.8395], ["Si", 0.4302, 0.2265, 0.8335], ["O", 0.4807, 0.152, 0.8713], ["O", 0.9101, 0.2067, 0.9391], ["Si", 0.7369, 0.781, 0.6427], ["Si", 0.4433, 0.8667, 0.9385], ["Si", 0.0795, 0.8173, 0.5263], ["N", 0.7722, 0.6089, 0.4654], ["O", 0.0844, 0.7686, 0.6259], ["B", 0.8058, 0.5588, 0.686], ["B", 0.2386, 0.95, 0.4377], ["B", 0.3728, 0.6507, 0.6122], ["O", 0.842, 0.0984, 0.7262], ["B", 0.029, 0.2265, 0.6217], ["N", 0.0376, 0.1831, 0.8463], ["O", 0.3022, 0.5038, 0.8765], ["B", 0.1408, 0.1135, 0.9427], ["O", 0.0989, 0.653, 0.4255], ["B", 0.3435, 0.8451, 0.8656], ["B", 0.4751, 0.6191, 0.7424], ["N", 0.8697, 0.7705, 0.6226], ["N", 0.1847, 0.2869, 0.6882], ["Si", 0.0692, 0.3224, 0.8606], ["O", 0.2263, 0.0573, 0.7052], ["O", 0.0869, 0.7326, 0.4878], ["O", 0.3381, 0.0085, 0.6384], ["N", 0.2203, 0.4497, 0.941], ["B", 0.94, 0.4508, 0.7286], ["B", 0.0716, 0.3409, 0.6824], ["N", 0.9866, 0.774, 0.5617], ["N", 0.1564, 0.6367, 0.9049], ["N", 0.3961, 0.7604, 0.591], ["O", 0.9287, 0.0883, 0.788], ["Si", 0.579, 0.0983, 0.9457], ["N", 0.0821, 0.5181, 0.6323], ["N", 0.6439, 0.013, 0.725], ["O", 0.1919, 0.6209, 0.7051], ["B", 0.8961, 0.4985, 0.8652], ["B", 0.4881, 0.2089, 0.5633], ["B", 0.184, 0.4222, 0.5366], ["B", 0.1171, 0.1297, 0.4586], ["B", 0.5026, 0.5883, 0.4871], ["B", 0.7911, 0.1737, 0.9335], ["O", 0.3759, 0.884, 0.982], ["O", 0.9421, 0.7883, 0.83], ["N", 0.1512, 0.0277, 0.4357], ["O", 0.4335, 0.1365, 0.7419], ["O", 0.543, 0.241, 0.9409], ["B", 0.4567, 0.0345, 0.881], ["N", 0.4555, 0.5672, 0.7793], ["B", 0.8268, 0.6142, 0.9214], ["N", 0.2578, 0.7705, 0.8469], ["B", 0.3163, 0.8059, 0.5611], ["B", 0.0613, 0.6451, 0.9348], ["N", 0.5463, 0.2785, 0.5385], ["O", 0.2784, 0.208, 0.6293]]}, "definitions": "The barrier for holes is the channel's valence edge less the insulator's, and that for electrons is the insulator's conduction edge less the channel's. By our own rule, the glass's valence edge passes over one filled level for every 20 anions, which in oxides usually puts it 0.2 to 0.7 eV under the highest, and with nitrogen can put it further. Its conduction edge passes over up to as many empty levels that are spread over fewer than ten atoms.", "notes_on_the_results": {"why_null": "Most of this design's stacks have no gap, so charge can cross their interfaces and pin the line-up. The mean barriers are left null, as are those of each stack with no gap."}, "run_times": ["r²SCAN and HSE06 on the channel's crystal in our DFT code (8 atoms): 46 s on 16 vCPUs (Intel Xeon).", "melt, quench and vibrations of the glass with PET-MAD, 6 runs (139 atoms): 1,446 to 3,220 s each on 4 vCPUs (AMD EPYC, Intel Xeon).", "r²SCAN relaxation of the glass in our DFT code, 6 runs (139 atoms): 175 to 737 s each on 16 vCPUs (AMD EPYC, Intel Xeon).", "levels of the glass in our DFT code, once with HSE06 and twice with dielectric-dependent PBE0, 6 runs (139 atoms): 303 to 923 s each on 16 vCPUs (AMD EPYC, Intel Xeon).", "melt and quench of the insulator on the channel with PET-MAD, 10 runs (280 atoms): 1,276 to 3,582 s each on 16 vCPUs (AMD EPYC).", "r²SCAN relaxation of the stack in our DFT code, 10 runs (280 atoms): 317 to 791 s each on 16 vCPUs (AMD EPYC, Intel Xeon)."]}